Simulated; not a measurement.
{"step": "SiBr4* → SiBr3* + Br*", "face": "TaSi₂(10-12)", "about": "Part of a network of reactions for the thermal atomic layer deposition of TaSi2 on itself. The slab was cut from the crystal at rev-vdW-DF2's lattice (a = 4.800, c = 6.586 Å), and is 7.6 Å thick, with its lowest 52% of atoms held and Si outermost. In rev-vdW-DF2 it had the lowest surface energy of 24 endings of 6 low-index faces that aren't polar, each in its smallest cell, at chemical potentials midway between those of the film's equilibria with its two neighbouring solids. In rev-vdW-DF2's tests of this slab with Cl, CO and an adatom, a finer k-mesh than the energies' moved an energy of adsorption by up to 0.009 eV (0.6%), a wider cell (where the site was the same) by 0.01 eV (0.7%), and more held layers by 0.06 eV (3.8%), where the percentages are of those energies' mean size.", "method": "Plane-wave PAW DFT in our DFT code. rev-vdW-DF2 made the structures and vibrations, from starts that learned potentials proposed, and r²SCAN+rVV10, optB88-vdW and RPBE are single points on those structures. optB88-vdW is close kin to rev-vdW-DF2, so their agreement shows little, and RPBE has no dispersion, so it binds large fragments too weakly. A star marks what is adsorbed. Each fragment is alone in its cell on a clean face, where a film that grows is crowded and rough. Energies are electronic, with no zero-point energy unless they say so. The slab is Ta27Si60, with its lowest 45 atoms held, in a cell of 1.53 nm² by 27.5 Å, with a dipole correction. Its k-mesh is 2×2 shifted for structures and 3×3 shifted for energies, which are extrapolated from a Gaussian smearing of 0.2 eV. Each energy had a search for lower electronic states. rev-vdW-DF2's also tested for a magnet, and the other methods have spin only where it found one. Wavenumbers are with the slab held still, so by the reduced mass the stretch of a bond to one of its atoms is too low, by up to about half where that atom is much the lighter. Reactants and products are each at their lowest found, and apart, from runs that aren't among those timed here. For a metal complex that any cycle doses, a whole silane, H2, O2, O3 and N2O, that is only among the forms in which it lands from the gas. Free molecules and solids were relaxed in rev-vdW-DF2 too, in cells and meshes of their own, and each method has one cutoff for them and the slab. Atoms count as bonded within 1.22 times the sum of their covalent radii plus 0.1 Å, and hollows of different stacking aren't told apart.", "search": "The learned potential PET-MAD began 18 scans and 40 guesses with the bonds half made, and refined the lowest, which it also tried at 24 other places. Another learned potential climbed from 32 copies of the lowest tops. DFT tried 4 of the lowest paths, and a lower one may exist. Moves between sites and conformers are taken to be faster than the step. One calculator jumped between all these structures, which is the likely cause of any warning on its trajectory's energy.", "known_errors": ["Against 15 barriers of small molecules on Ru, Rh, Ir and NiAl, derived from measurements (three are those of functionals that match molecular beams, one of them RPBE), the mean absolute error was 0.41 eV (46% of the mean size) in rev-vdW-DF2, 0.50 (55%) in r²SCAN+rVV10, 0.35 (39%) in optB88-vdW and 0.16 (18%) in RPBE. On average rev-vdW-DF2 put the 7 from the gas 0.56 eV (77%) too low, the 5 splittings on the surface 0.29 eV (31%) too low and the 3 recombinations 0.28 eV (22%) too high. In rev-vdW-DF2, 29 differences between them of over 0.2 eV (0.87 on average) were 58% off, and 86% had the right sign. So rev-vdW-DF2 missed our pass mark (0.2 eV and 25%, with differences under 50% off and 85% right in sign). RPBE met it. Trends between faces are barely tested. No measured case had a halogen, a precursor or a large ligand, or was on Mo or a silicide.", "A random 162 steps were searched again on PET-MAD alone, about three times as hard and from another seed. In rev-vdW-DF2 its top was over 0.1 eV lower (about 14% of a typical barrier) in 24, and that much higher in 11. Only 10 of the lower ones were converged saddles that lead to the products, and those were at most 0.5 eV lower.", "As a test of the program alone, VASP made r²SCAN+rVV10 single points on the same structures for 1099 steps of smaller fragments without spin. Its barriers differed from our DFT code's by a mean 0.004 eV (0.6% of their mean size), and by at most 0.03."], "outcome": "The top is a saddle that was converged on DFT's forces, with a negative curvature along its mode. DFT relaxations from its two sides gave the structures before and after it. Those could stop at 0.05 eV/Å, so either may be a shelf and no true minimum.", "top_above_the_reactants_eV": {"rev-vdW-DF2": 0.32, "r²SCAN+rVV10": 0.42, "optB88-vdW": 0.37, "RPBE": 0.57, "range": "0.25 eV, 60% of their mean size (0.10 eV without RPBE)"}, "top_above_the_free_molecule_eV": {"rev-vdW-DF2": -0.2, "r²SCAN+rVV10": -0.11, "optB88-vdW": -0.27, "RPBE": 0.84, "range": "1.11 eV, 313% of their mean size (0.16 eV without RPBE)", "signs": "differ, but only by RPBE's"}, "reaction_energy_eV": {"rev-vdW-DF2": -1.41, "r²SCAN+rVV10": -1.38, "optB88-vdW": -1.27, "RPBE": -0.83, "range": "0.58 eV, 47% of their mean size (0.14 eV without RPBE)", "signs": "agree"}, "rates": {"about": "By transition-state theory, at kT/h over the highest in free energy of the top and the two sides, with no tunnelling, diffusion or count of equivalent paths. Where two fragments meet, a constant is per site, and is to be multiplied by both coverages. The adsorbate's atoms vibrate harmonically on a rigid slab, with imaginary modes and those under 50 cm⁻¹ raised to that, which understates the entropy of what is loosely bound.", "°C": [200, 300, 400], "forward": {"rev-vdW-DF2_zero_point_change_to_the_top_eV": -0.02, "rev-vdW-DF2_prefactor_over_the_top_at_300_°C_per_s": "3.3e+12", "log10_rate_constant_per_s": {"rev-vdW-DF2": [9.3, 9.9, 10.3], "r²SCAN+rVV10": [8.2, 9.0, 9.5], "optB88-vdW": [8.7, 9.4, 9.9], "RPBE": [6.6, 7.7, 8.4], "range": [2.7, 2.2, 1.9], "range_without_RPBE": [1.1, 0.9, 0.8]}}, "backward": {"rev-vdW-DF2_zero_point_change_to_the_top_eV": 0.0, "rev-vdW-DF2_prefactor_over_the_top_at_300_°C_per_s": "3.3e+12", "log10_rate_constant_per_s": {"rev-vdW-DF2": [-5.9, -2.7, -0.4], "r²SCAN+rVV10": [-6.7, -3.3, -1.0], "optB88-vdW": [-5.0, -1.9, 0.2], "RPBE": [-2.5, 0.2, 2.0], "range": [4.2, 3.5, 3.0], "range_without_RPBE": [1.7, 1.4, 1.2]}}, "from_the_gas": {"about": "Of an ideal gas that is trapped at every collision, and then either leaves or takes this step, on 15 sites a nm².", "collisions_per_site_and_s_at_10_Pa": [4300.0, 3900.0, 3600.0], "log10_chance_per_collision": {"rev-vdW-DF2": [-2.4, -2.6, -2.7], "r²SCAN+rVV10": [-3.4, -3.4, -3.4], "optB88-vdW": [-1.7, -2.0, -2.2], "RPBE": [-13.5, -11.7, -10.5], "range": [11.8, 9.7, 8.3], "range_without_RPBE": [1.7, 1.4, 1.2]}}}, "in_rev-vdW-DF2": {"apart": {"SiBr4*": "no bond to the slab", "Br*": "Br to 1 Si and 1 Ta", "SiBr3*": "Si to 1 Ta; Br to 1 Ta"}, "along_the_path": {"before": {"eV_against_the_top_on_the_structures_mesh": -0.27, "parting_Si2–Br3_Å": 2.21, "bonded": "no bond to the slab"}, "top": {"eV_against_the_top_on_the_structures_mesh": 0.0, "parting_Si2–Br3_Å": 2.38, "bonded": "Br to 1 Ta"}, "after": {"eV_against_the_top_on_the_structures_mesh": -1.18, "parting_Si2–Br3_Å": 3.67, "bonded": "Si to 1 Si; Br to 1 Si and 1 Ta"}}, "at_the_top": {"bonds_to_the_slab_Å": {"Br3–Ta(s)": [2.85]}, "own_bonds_Å": {"Br1–Si2": 2.25, "Si2–Br3": 2.38, "Si2–Br4": 2.24, "Si2–Br5": 2.24}, "bader_charge_e": -0.21, "bader_charges_e": {"Br1": -0.61, "Si2": 2.14, "Br3": -0.54, "Br4": -0.61, "Br5": -0.6}, "work_function_eV": {"clean": 4.94, "with_it": 4.99}, "d_band_centre_of_the_bonded_atoms_when_clean_eV": 0.62, "largest_move_of_a_slab_atom_Å": 0.14, "wavenumbers_cm-1": "68i 13 22 31 43 48 71 79 105 117 130 172 353 396 441", "structure_Å": "Br1 0.00 0.00 5.17; Si2 0.28 -0.59 3.02; Br3 -0.50 1.46 2.08; Br4 -1.11 -2.32 2.74; Br5 2.47 -1.05 2.91; Ta(s) -0.96 0.98 -0.70"}}, "notes": ["SiBr4* is taken as it lands from the gas, with no full bond from its Si to the slab. A form with one may be much lower, and may be the one in which it lands on another face.", "In RPBE the reactant lies above the free molecule at this structure, so that method's rates here mean little."], "run_times": ["a search for a fragment's poses with the learned potential PET-MAD (92 atoms): 799 s on 16 vCPUs (AMD EPYC).", "a search for a step's saddles with the learned potential PET-MAD (92 atoms): 1,907 s on 16 vCPUs (AMD EPYC).", "rev-vdW-DF2 search for a saddle and its ends in our DFT code, with the learned potential PET-MAD choosing the steps, 2 runs (92 atoms): 1,018 to 1,834 s each on 16 vCPUs (AMD EPYC).", "rev-vdW-DF2 relaxation of a slab in our DFT code (87 atoms): 36 s on 16 vCPUs (AMD EPYC).", "rev-vdW-DF2 single point on a slab in our DFT code, with a search for lower electronic states, 3 runs (87 to 92 atoms): 43 to 578 s each on 16 vCPUs (AMD EPYC).", "r²SCAN+rVV10 single point on a slab in our DFT code, with a search for lower electronic states, 2 runs (87 to 92 atoms): 255 to 309 s each on 16 vCPUs (AMD EPYC).", "optB88-vdW single point on a slab in our DFT code, with a search for lower electronic states, 2 runs (87 to 92 atoms): 98 to 106 s each on 16 vCPUs (AMD EPYC).", "RPBE single point on a slab in our DFT code, with a search for lower electronic states, 2 runs (87 to 92 atoms): 67 to 83 s each on 16 vCPUs (AMD EPYC).", "searches for saddles and their ends with a learned potential, and not DFT (92 atoms): 10 s on one shared H100.", "rev-vdW-DF2 force constants of an adsorbate by finite differences in our DFT code (92 atoms): 577 s on 16 vCPUs (AMD EPYC)."]}